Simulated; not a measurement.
{"formula": "Ca2La6CoRu", "space_group": "Fm-3m", "property": "plasma frequency and Fermi velocity", "method": {"name": "r²SCAN", "program": "The DFT code and BoltzTraP2 26.3.1", "known_error": "In our tests on 28 metals, its plasma frequencies missed the measured ones by 13% in the median and were mostly too high, most of all in the magnets Fe and FeSn, at 1.7 and 2.6 times the measured."}, "notes": ["BoltzTraP2 interpolated the bands from 165 irreducible k-points. The sums over the Fermi surface are at 300 K, without spin–orbit coupling. The plasma frequency is Drude's, unscreened. All electrons are taken to have one mean free path λ, which isn't calculated. Correlations that make electrons heavier are left out.", "These are the figures of the magnetic order that is given, and can change much with that order.", "The remaining notes are on the crystal's structure and ground state.", "r²SCAN puts the magnetic metals Cr, Fe and Co too low in energy beside many of their compounds, so one that has been made can seem unstable, most of all where that element is among its competing phases."], "caution": "The crystal's structure or ground state is in some doubt; see the notes after the results.", "structure": {"cell": {"a": 11.217}, "sites": [["Ca", "8c", 0.25, 0.25, 0.25], ["La", "24e", 0.2476, 0, 0], ["Co", "4a", 0, 0, 0], ["Ru", "4b", 0.5, 0.5, 0.5]], "relaxed_in": "r²SCAN", "starting_structure": "a calculated one from the Alexandria database"}, "values": {"plasma_frequency_eV": 2.48, "rms_fermi_velocity_1e5_m_per_s": 2.82, "resistivity_times_mean_free_path_1e-16_ohm_m2": 26.2, "spin_polarisation_of_current_percent": -13}, "ground_state": {"method": "r²SCAN", "program": "dft", "energy_above_hull_meV_per_atom": 66, "magnetic_order": "ferromagnetic"}, "notes_on_the_results": {"notes": ["The mean plasma frequency is 1.64 eV for the majority spin and 1.86 eV for the minority spin, which add in squares. In these sums the two spins have 0.55 and 0.50 states per eV and atom, with root-mean-square velocities of 2.58 and 3.07 × 10⁵ m/s. With one relaxation time, the current's spin polarisation is 13%, in favour of the minority spin.", "The remaining notes are on the crystal's structure and ground state.", "DFT often gives a metal weak moments that the real one lacks, so this one's may not be real."]}, "run_times": {"this_property": ["r²SCAN single point with band energies, 7 runs (10 atoms, 7×7×7 k-mesh, spin-polarised): from 26 s (bands at 16 k-points) to 68 s (bands at 320 k-points) on 16 vCPUs (AMD EPYC), summing to 5.5 min.", "BoltzTraP2, band interpolation and Boltzmann transport, 4 runs (10 atoms): from 5 s (19 bands, 16 irreducible k-points) to 8 s (20 bands, 165 irreducible k-points) on 4 vCPUs (AMD EPYC), summing to 23 s.", "Together these used 90 vCPU-minutes."]}}